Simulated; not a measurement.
{"formula": "Cr", "space_group": "Im-3m", "property": "relaxed structure and ground state", "method": {"name": "PBE0", "program": "dft", "in_general": "The crystal is relaxed with density functional theory in a plane-wave PAW code, using PBE0, a hybrid functional with a quarter of exact exchange, with spin. DFT starts from a learned potential's guess (PET-MAD or PET-OMat) where that lies near the starting structure, and from the starting structure too where the guess goes far. A few collinear magnetic orders are tried wherever a moment survives, and the relaxation keeps the starting symmetry unless such an order lowers it. All this is at 0 K, for perfectly ordered crystals, without zero-point energy, spin–orbit coupling, a Hubbard U or long-range dispersion forces. Here r²SCAN relaxes each crystal first and searches its magnetic orders. PBE0 then relaxes it again on a coarser k-mesh, and its energy is corrected to the usual mesh by the change that r²SCAN shows between the two. In HSE06, where we tested it, that leaves an error of about 2 meV per atom in an insulator, and up to 20 in a metal. Where both functionals give a crystal no moments and a gap of over 0.15 eV, and r²SCAN shows that the coarser mesh displaces its structure, that is corrected in the same way."}, "caution": "Some of these results are doubtful; see the notes after them.", "structure": {"cell": {"a": 3.048}, "sites": [["Cr", "2a", 0, 0, 0]], "relaxed_in": "PBE0", "starting_structure": "a measured one from the Crystallography Open Database", "before_relaxation": {"space_group": "Im-3m", "cell": {"a": 2.884}, "sites": [["Cr", "2a", 0, 0, 0]]}}, "values": {"volume_Å3_per_atom": 14.16, "density_g_per_cm3": 6.1, "formation_energy_eV_per_atom": 0.003, "band_gap_eV": 0.41, "least_direct_gap_eV": 0.43, "magnetic_order": "antiferromagnetic", "net_spin_moment_μB_per_formula_unit": 0.0, "largest_atomic_spin_moment_μB": 3.18}, "measured": ["Measured at an unlisted temperature: a = 2.884 Å (National Bureau of Standards (U.S.), Circular 539, 5, 1955; COD 5000220). The relaxed volume is 18.1% larger."], "notes_on_the_results": {"notes": ["Relaxed Cr: space group Im-3m, 1 atom in the primitive cell, 14.16 Å³ per atom, 6.10 g/cm³", "Neighbours: Cr has 14 Cr (8 at 2.64 and 6 at 3.05 Å).", "Formation energy: 0.003 eV per atom, from antiferromagnetic bcc Cr (space group Im-3m).", "Magnetism: antiferromagnetic, with no net moment. Spins are opposed in all of the Cr–Cr pairs at 2.64 Å and in none at 3.05 Å. The spins form alternating (100) layers, 1.5 Å apart. The moments within atomic spheres, whose radii are about 0.4 of each atom's shortest bond and so grow with it, are Cr ±3.18 μB. This order is the lowest that a search in r²SCAN found from 12 collinear starts. PBE0 didn't give both parallel and opposed spins in states that can be compared, so no energy between orders is given. In r²SCAN itself, the best order with opposed spins lies 260 meV per Cr below parallel spins.", "PBE0 began from r²SCAN's result, and ran on a coarser k-mesh. r²SCAN makes this crystal a metal, unlike PBE0, so it can't correct the energy for that mesh, which may leave it off by a few meV per atom.", "r²SCAN had relaxed the crystal to 12.99 Å³ per atom.", "Band gap (PBE0): 0.41 eV, indirect. The least direct gap is 0.43 eV. That is in the zone of the magnetic cell, which is twice as large as the crystal's primitive cell and folds its bands. On this structure r²SCAN has no gap."]}, "run_times": {"this_calculation": ["r²SCAN single point, 18 runs: from 1 s (1 atom, 17×17×17 k-mesh, light settings) to 43 s (2 atoms, 2,916 k-points, spin-polarised, light settings) on 4 vCPUs (AMD EPYC), summing to 3.2 min.", "r²SCAN relaxation, 4 runs: from 5 s (1 atom, 20×20×20 k-mesh, 4 steps) to 32 s (2 atoms, 8,788 k-points, spin-polarised, 5 steps) on 4 vCPUs (AMD EPYC), summing to 71 s.", "PBE0 single point, 4 runs (2 atoms, spin-polarised): from 12 s (500 k-points) to 3.3 min (2,048 k-points) on 16 vCPUs, summing to 5.3 min.", "PBE0 relaxation (2 atoms, 2,048 k-points, spin-polarised, 5 steps): 8.9 min on 16 vCPUs (Intel Xeon).", "r²SCAN single point with band energies, 4 runs (2 atoms, 8,788 k-points, spin-polarised): from 4 s (bands at 11 k-points) to 9 s (bands at 779 k-points) on 4 vCPUs (AMD EPYC), summing to 23 s.", "PBE0 single point with band energies, 2 runs (2 atoms, 500 k-points, spin-polarised): 83 s (bands at 2 k-points) and 1.9 min (bands at 4 k-points) on 16 vCPUs.", "Together these used 5.0 vCPU-hours."]}}